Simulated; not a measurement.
{"formula": "Tl2BaMnBr6", "space_group": "P2_1/c", "property": "electric field gradients and quadrupole couplings", "method": {"name": "r²SCAN+U+rVV10 (U = 1.7 eV on Mn)", "program": "dft", "known_error": "In our tests on 74 crystals, none a known magnet or with a U, 83 quadrupole couplings lay typically 10% from the measured ones, but small ones can be far off, and in four salts with nearly degenerate d orbitals Fe's Mössbauer splittings were mostly 1.6 to 3 times too large."}, "notes": ["The gradients are for atoms at rest. Vzz is the tensor's principal value of largest size. A coupling is the size of eQVzz/h, for the isotope's tabulated quadrupole moment Q (Stone, IAEA, INDC(NDS)-0833, 2021). A site's number counts its element's sites in the structure's order.", "Spin–orbit coupling is left out, which can move the gradients at and beside Tl. In our tests it moved some heavy elements' by next to nothing, and Bi's in Bi₂Se₃ by over half.", "We haven't compared a gradient at Tl with measurement, so the known error doesn't cover it.", "The gradients are those of the magnetic state, whose order, uneven filling of the orbitals or slight distortion can give a site a gradient or an asymmetry that the structure's symmetry forbids. Where it makes a site's atoms differ, the largest is given. An NQR line leaves out the hyperfine field of that order, which would split it.", "The remaining notes are on the crystal's structure and ground state.", "In our tests on five chlorides and bromides, the gap in r²SCAN with a U was up to 1.5 eV too narrow.", "With spin–orbit coupling a gap in r²SCAN+U+rVV10 is usually too narrow, so it needn't be nearer the real one than the gap without.", "r²SCAN+U+rVV10 can choose the wrong magnetic order, or give one to a crystal that really has none."], "caution": "Some of these results are doubtful; see the notes after them.", "values": {"sites": {"Tl": {"Vzz_1e21_V_per_m2": -4.94, "asymmetry": 0.88}, "Ba": {"Vzz_1e21_V_per_m2": 3.77, "asymmetry": 0.64, "isotope": "137Ba", "quadrupole_coupling_size_MHz": 21.5, "highest_NQR_line_MHz": 11.5}, "Mn": {"Vzz_1e21_V_per_m2": 0.65, "asymmetry": 0.52, "isotope": "55Mn", "quadrupole_coupling_size_MHz": 5.19, "highest_NQR_line_MHz": 1.49}, "Br1": {"Vzz_1e21_V_per_m2": 9.65, "asymmetry": 0.89, "Vzz_axis": "towards a neighbouring Mn", "isotope": "79Br", "quadrupole_coupling_size_MHz": 72.1, "highest_NQR_line_MHz": 40.6}, "Br2": {"Vzz_1e21_V_per_m2": 10.0, "asymmetry": 0.23, "Vzz_axis": "towards a neighbouring Mn", "isotope": "79Br", "quadrupole_coupling_size_MHz": 74.7, "highest_NQR_line_MHz": 37.7}, "Br3": {"Vzz_1e21_V_per_m2": 12.3, "asymmetry": 0.24, "Vzz_axis": "towards a neighbouring Mn", "isotope": "79Br", "quadrupole_coupling_size_MHz": 91.5, "highest_NQR_line_MHz": 46.2}}}, "structure": {"cell": {"a": 7.304, "b": 8.301, "c": 13.349, "beta": 124.42}, "sites": [["Tl", "4e", 0.2902, 0.0924, 0.749], ["Ba", "2a", 0, 0, 0], ["Mn", "2d", 0.5, 0, 0.5], ["Br", "4e", 0.1433, 0.0413, 0.2714], ["Br", "4e", 0.2396, 0.6606, 0.0497], ["Br", "4e", 0.4158, 0.2121, 0.0633]], "relaxed_in": "r²SCAN+U+rVV10 (U = 1.7 eV on Mn)", "starting_structure": "a calculated one from the Alexandria database"}, "ground_state": {"method": "r²SCAN+U+rVV10", "program": "dft", "energy_above_hull_meV_per_atom": 65, "magnetic_order": "antiferromagnetic", "kind_of_order_is_decided_in_this_method": false}, "notes_on_the_results": {"notes": ["By Löwdin's projections, Br1's p orbital along the axis of Vzz holds 1.80 electrons, and the two across it 1.83 each on average; Br2's p orbital along the axis of Vzz holds 1.80 electrons, and the two across it 1.84 each on average; Br3's p orbital along the axis of Vzz holds 1.78 electrons, and the two across it 1.85 each on average. These counts move charge from anions to cations, so they compare only between sites with like neighbours, and to about 0.03 electron. In our tests an imbalance of under 0.2 electron followed the gradient poorly.", "Where the asymmetry is near 1, Vzz's sign and axis say little.", "The remaining notes are on the crystal's structure and ground state.", "The magnetic order is undecided, since the lowest states are too close to rank with confidence. The spins lie 7.3 Å or more apart and hardly couple, so they would be paramagnetic at all but the lowest temperatures.", "The gap depends on the order: in r²SCAN+U+rVV10 and on the same k-points, another state, with a net moment of 5.0 μB per formula unit, has a gap that is 0.18 eV narrower.", "The ground state's band edges weren't searched for again with spin–orbit coupling, so its gap with that may be too wide."]}, "run_times": {"this_property": ["r²SCAN+U+rVV10 single point with electric field gradients (40 atoms, 32 k-points, spin-polarised): 2.5 min on 16 vCPUs (Intel Xeon).", "r²SCAN+U+rVV10 single point (40 atoms, 32 k-points, spin-polarised): 4.1 min on 16 vCPUs (Intel Xeon).", "Together these used 1.8 vCPU-hours."]}}